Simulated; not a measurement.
{"formula": "EuTiO3", "space_group": "Pm-3m", "property": "relaxed structure and ground state", "method": {"name": "r²SCAN", "program": "ABINIT 10.8.3", "in_general": "The crystal is relaxed with density functional theory in ABINIT, a plane-wave PAW code, using r²SCAN, a meta-GGA functional, with spin. DFT starts from a learned potential's guess (PET-MAD or PET-OMat) where that lies near the starting structure, and from the starting structure too where the guess goes far. A few collinear magnetic orders are tried wherever a moment survives, and the relaxation keeps the starting symmetry unless such an order lowers it. All this is at 0 K, for perfectly ordered crystals, without zero-point energy, spin–orbit coupling, a Hubbard U or long-range dispersion forces. ABINIT's PAW files are the JTH set, which was made with PBE.", "caveats": ["r²SCAN can make the volume of a compound of divalent Eu 5% too small. It also binds trivalent Eu too weakly, by about 0.6 eV for each Eu atom beyond its usual error, in our test against measurement.", "The ground state's runs didn't search the filling of the open d or f shell, so a state of lower energy, perhaps with a gap, may have been missed."]}, "notes": ["r²SCAN can make the volume of a compound of divalent Eu 5% too small. It also binds trivalent Eu too weakly, by about 0.6 eV for each Eu atom beyond its usual error, in our test against measurement."], "caution": "Some of these results are doubtful; see the notes after them.", "values": {"volume_Å3_per_atom": 11.93, "density_g_per_cm3": 6.9, "band_gap_eV": 0.0, "magnetic_order": "antiferromagnetic", "net_spin_moment_μB_per_formula_unit": 0.0, "largest_atomic_spin_moment_μB": 6.62}, "structure": {"cell": {"a": 3.907}, "sites": [["Eu", "1a", 0, 0, 0], ["Ti", "1b", 0.5, 0.5, 0.5], ["O", "3c", 0, 0.5, 0.5]], "relaxed_in": "r²SCAN", "starting_structure": "a measured one from the Crystallography Open Database", "before_relaxation": {"space_group": "Pm-3m", "cell": {"a": 3.905}, "sites": [["Eu", "1a", 0, 0, 0], ["Ti", "1b", 0.5, 0.5, 0.5], ["O", "3c", 0, 0.5, 0.5]]}}, "measured": ["Measured at an unlisted temperature: a = 3.905 Å (Brous et al., Acta Crystallographica 6, 67, 1953; COD 2310755). The relaxed volume is 0.1% larger."], "notes_on_the_results": {"notes": ["Relaxed EuTiO₃: space group Pm-3m, 5 atoms in the primitive cell, 11.93 Å³ per atom, 6.90 g/cm³", "Neighbours: Eu has 12 O at 2.76 Å [EuO₁₂ cuboctahedron]. Ti has 6 O at 1.95 Å [TiO₆ octahedron]. O has 2 Ti at 1.95 Å (180° apart) and 4 Eu at 2.76 Å. The shortest Eu–Ti distance is 3.38 Å, Eu–Eu 3.91 Å and Ti–Ti 3.91 Å.", "Magnetism: undecided, since the lowest states are too close to rank with confidence. One has a net moment of 7.0 μB per formula unit, and the results here are for another, which is antiferromagnetic, with no net moment. Spins are opposed in all of the Eu–Eu pairs at 3.91 Å and in none at 5.53 Å. The spins form alternating (111) layers, 2.3 Å apart. The pairs that O bridges at over 140° are Eu–O–Eu at 5.53 Å (180°), all parallel. The moments within atomic spheres, whose radii are about 0.4 of each atom's shortest bond and so grow with it, are Eu ±6.62 μB.", "This is the lowest state found from 16 collinear starts. On the structure relaxed from parallel spins, rougher runs with fewer k-points give the states these energies in meV per Eu, by the share of Eu–Eu pairs that are opposed: this order (all at 3.91 Å and none at 5.53 Å), −35; parallel, 0; 2/3 at 3.91 Å and 2/3 at 5.53 Å, +0.8; 1/3 at 3.91 Å and 2/3 at 5.53 Å, +5.8. With the full k-points, and relaxed only where that promised a gain, this state lies 5.4 meV per Eu below parallel spins. This order promised next to none, so its structure is the one to which the parallel start relaxed.", "The list's differences are far larger than the final runs', so its states probably have other fillings of the orbitals, and those differences aren't couplings of the spins.", "Band gap (r²SCAN): none, as the valence and conduction bands overlap, by at least 0.11 eV. The density of states at the Fermi level, averaged over about 0.1 eV, is 0.31 per eV per atom. But r²SCAN puts europium's filled 4f states too high, which often closes a gap. The electrons here nearly fill whole bands, so the real crystal may well be a semiconductor."], "on_the_method": {"caveats": ["The density of states at the Fermi level, averaged over about 0.1 eV, is 0.31 per eV per atom. But r²SCAN puts europium's filled 4f states too high, which often closes a gap."]}}, "run_times": {"this_calculation": ["ABINIT, r²SCAN single point, 26 runs (spin-polarised): from 97 s (5 atoms, 256 k-points, light settings) to 61 min (10 atoms, 4×4×4 k-mesh, light settings) on 16 vCPUs, summing to 4.7 h.", "The learned potential PET-OMat, finite-difference Hessian to precondition DFT's relaxation (5 atoms): 10 s on 4 vCPUs (Intel Xeon).", "ABINIT, r²SCAN relaxation (5 atoms, 500 k-points, spin-polarised, 2 steps): 7.8 min on 16 vCPUs (AMD EPYC).", "ABINIT, r²SCAN single point with band energies (10 atoms, 7×7×7 k-mesh, bands at 45 k-points, spin-polarised): 14 min on 16 vCPUs (AMD EPYC).", "Together these used 82 vCPU-hours."]}}